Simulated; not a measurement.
{"formula": "Zn3BeTe4", "space_group": "P-43m", "property": "effective masses", "method": {"name": "r²SCAN+rVV10 without spin–orbit coupling or phonons, as the bare bands' conductivity masses, averaged over each edge's carriers at 300 K", "program": "The DFT code and BoltzTraP2 26.3.1", "known_error": "In our tests against HSE06 with spin–orbit coupling, r²SCAN's mean masses were 8% off for the electrons of 12 semiconductors and 13% off for the holes of nine, which were mostly too light."}, "notes": ["The distance to the next band is the least at one k-point, among the states within 0.1 eV of the edge.", "Spin–orbit coupling on its heavy atoms can change the masses markedly.", "Spin–orbit coupling splits a degenerate valence top, and in our tests on nine cubic crystals made the holes' density-of-states mass 1.8 times lighter.", "The remaining notes are on the crystal's structure and ground state.", "The gap in r²SCAN+rVV10 is typically 20 to 30% too narrow, by our tests.", "With spin–orbit coupling a gap in r²SCAN+rVV10 is usually too narrow, so it needn't be nearer the real one than the gap without."], "values": {"electron_mass_mₑ": 0.29, "electron_density_of_states_mass_mₑ": 0.67, "effective_density_of_conduction_states_at_300_K_per_cm3": 1.4e+19, "conduction_bottom_at": "R", "distance_to_the_next_conduction_band_eV": 0.0, "hole_mass_mₑ": 0.51, "hole_density_of_states_mass_mₑ": 1.7, "effective_density_of_valence_states_at_300_K_per_cm3": 5.6e+19, "valence_top_at": "Γ", "distance_to_the_next_valence_band_eV": 0.0}, "structure": {"cell": {"a": 5.973}, "sites": [["Zn", "3c", 0, 0.5, 0.5], ["Be", "1a", 0, 0, 0], ["Te", "4e", 0.2393, 0.2393, 0.2393]], "relaxed_in": "r²SCAN+rVV10", "starting_structure": "a calculated one, made by putting other elements into a structure from the Materials Project or the Crystallography Open Database and relaxing it with the learned potential PET-OMat"}, "ground_state": {"method": "r²SCAN+rVV10", "program": "dft", "energy_above_hull_meV_per_atom": 12, "magnetic_order": "none"}, "notes_on_the_results": {"notes": ["Three bands meet at the conduction bottom.", "Three bands meet at the valence top."]}, "run_times": {"this_property": ["r²SCAN+rVV10 single point with band energies, 2 runs (8 atoms, 54 k-points): 9 s (bands at 19 k-points) and 21 s (bands at 86 k-points) on 4 vCPUs (AMD EPYC).", "r²SCAN+rVV10 single point with band energies, 4 runs (8 atoms, 54 k-points): from 16 s (bands at 245 k-points) to 39 s (bands at 320 k-points) on 16 vCPUs (AMD EPYC), summing to 1.9 min.", "BoltzTraP2, band interpolation and Boltzmann transport (8 atoms, 9 bands, 523 irreducible k-points): 9 s on 4 vCPUs (AMD EPYC).", "Together these used 33 vCPU-minutes."]}}